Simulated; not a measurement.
{"formula": "CoGeAsO6", "space_group": "C2/c", "property": "band gap", "method": {"name": "HSE06, without phonons or spin–orbit coupling", "program": "dft", "known_error": "In our tests on 44 magnetic insulators of 3d metals, HSE06 missed the measured gap, mostly an edge of absorption, by 0.7 eV on average, and was usually too wide."}, "notes": ["Coordinates of k are in the reciprocal axes of the conventional cell.", "The remaining notes are on the crystal's structure and ground state.", "The crystal's structure is within 0.1 Å of space group P-31c.", "r²SCAN+U can choose the wrong magnetic order, or give one to a crystal that really has none.", "With a U, an order of the d orbitals can distort a crystal far more than it really does."], "values": {"band_gap_eV": 2.21, "gap_type": "direct", "valence_top_at": "zone-boundary point k = (0.5, 0.5, 0)", "conduction_bottom_at": "zone-boundary point k = (0.5, 0.5, 0)", "least_direct_gap_eV": 2.21, "sizes_of_the_largest_moments_within_atomic_spheres_μB": {"Co": 3.17}}, "structure": {"cell": {"a": 4.775, "b": 8.328, "c": 8.666, "beta": 90.14}, "sites": [["Co", "4a", 0, 0, 0], ["Ge", "4e", 0, 0.3333, 0.25], ["As", "4e", 0, 0.6663, 0.25], ["O", "8f", 0.15, 0.4964, 0.8666], ["O", "8f", 0.1691, 0.1776, 0.8664], ["O", "8f", 0.1823, 0.1736, 0.3661]], "relaxed_in": "r²SCAN+U (U = 2.3 eV on Co)", "starting_structure": "a calculated one from the Alexandria database"}, "ground_state": {"method": "r²SCAN+U", "program": "dft", "energy_above_hull_meV_per_atom": 79, "band_gap_eV": 0.97, "magnetic_order": "antiferromagnetic", "kind_of_order_is_decided_in_this_method": false}, "notes_on_the_results": {"notes": ["The remaining notes are on the crystal's structure and ground state.", "The crystal's relaxation began in space group P-31c with 18 atoms in the primitive cell, and didn't keep that symmetry.", "Another structure of this formula, one from our own calculations in space group P4_2nm, lies 65 meV per atom below the crystal."]}, "run_times": {"this_property": ["HSE06 single point with band energies (18 atoms, 48 k-points, bands at 6 k-points, spin-polarised): 1.9 min on 16 vCPUs (AMD EPYC)."]}}